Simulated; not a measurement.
{"formula": "InCrCl4", "space_group": "C2/c", "property": "refractive index and optical absorption", "method": {"name": "r²SCAN+U+rVV10 by independent particles, moved to HSE06's gap, without excitons, local fields, phonons or spin–orbit coupling", "program": "dft", "known_error": "We have no test on magnets, and in our tests on 54 other crystals with direct gaps over 1.2 eV, it missed the refractive index measured below the gap by 3% on average."}, "notes": ["In a magnet one shift for all transitions is crude, and those within an ion's own shell, which colour many such crystals, are missing.", "Spin–orbit coupling, which is left out, may change the gap and this spectrum.", "The onsets share the error of HSE06's gap. In our tests on 44 magnetic insulators of 3d metals, HSE06 missed the measured gap, mostly an edge of absorption, by 0.7 eV on average, and was usually too wide.", "The remaining notes are on the crystal's structure and ground state.", "In our tests on five chlorides and bromides, the gap in r²SCAN with a U was up to 1.5 eV too narrow.", "r²SCAN+U+rVV10 can choose the wrong magnetic order, or give one to a crystal that really has none."], "caution": "The crystal's structure or ground state is in some doubt; see the notes after the results.", "values": {"refractive_index_at_long_wavelengths": 2.06, "electronic_permittivity": 4.25, "refractive_index_at_589_nm": 2.2, "refractive_index_at_589_nm_by_polarisation": {"along b": 2.17, "at 25° from a": 2.18, "at 49° from c": 2.23}, "birefringence_at_long_wavelengths": 0.015, "birefringence_at_589_nm": 0.058, "abbe_number": null, "onset_of_direct_absorption_at_1_per_μm_eV": 2.34, "onset_above_band_gap_eV": 0.05, "onset_of_direct_absorption_at_10_per_μm_eV": 3.77, "direct_absorption_at_589_nm_per_μm": 0, "efficiency_of_an_ideal_solar_cell_0.5_μm_thick_by_direct_absorption_percent": 14.8}, "structure": {"cell": {"a": 9.118, "b": 12.738, "c": 5.936, "beta": 114.53}, "sites": [["In", "4e", 0, 0.1521, 0.25], ["Cr", "4e", 0, 0.5727, 0.25], ["Cl", "8f", 0.1634, 0.4415, 0.177], ["Cl", "8f", 0.1547, 0.2965, 0.6862]], "relaxed_in": "r²SCAN+U+rVV10 (U = 1 eV on Cr)", "starting_structure": "a calculated one from the Alexandria database"}, "ground_state": {"method": "r²SCAN+U+rVV10", "program": "dft", "energy_above_hull_meV_per_atom": 61, "magnetic_order": "ferromagnetic", "kind_of_order_is_decided_in_this_method": false}, "notes_on_the_results": {"notes": ["Every transition is moved up by 0.79 eV, which makes the least direct gap 2.28 eV, as in HSE06. That is also its band gap.", "The transition across r²SCAN+U+rVV10's least direct gap, at Γ, is weak: its Kane energy 2|p|²/m is 0.12 eV, as a mean over polarisations. The first transition at that point whose mean Kane energy is 1 eV or more lies 2.07 eV higher.", "Some polarisation reaches 1 per μm at 2.31 eV, and at 2.71 eV all of them do, a spread of 0.40 eV. The first polarisation lies at 55° from c and the last at 13° from a, 73° apart.", "Up to 9 eV, the mean ε₂, smoothed by 0.1 eV, has peaks of 0.51 at 2.6 eV, 2.7 at 4.3 eV, 4.8 at 5.2 eV and 6.5 at 6.6 eV.", "The mean index rises by 0.0790 from 656 to 486 nm, for an Abbe number of 15.1, which doesn't count, since the crystal absorbs at or near those wavelengths.", "Sunlight (AM1.5G) offers 9.2 mA/cm² above the band gap of 2.28 eV, of which a film 500 nm thick on a mirror, with no reflection at its front, absorbs 8.1. With only the radiative loss of a perfect absorber with that gap, a film's efficiency would be 14.8%.", "The remaining notes are on the crystal's structure and ground state.", "The crystal's relaxation moved far from the starting structure.", "The magnetic order is undecided, since the lowest states are too close to rank with confidence.", "The gap depends on the order: in r²SCAN+U+rVV10 and on the same k-points, another state, with opposed spins and no net moment, has a gap that is 0.13 eV wider."]}, "run_times": {"this_property": ["HSE06 single point with band energies (12 atoms, 24 k-points, bands at 4 k-points, spin-polarised): 30 s on 16 vCPUs (Intel Xeon).", "r²SCAN+U+rVV10 single point with independent-particle optics (12 atoms, 160 k-points, 80-point k-mesh for the optics, 125 bands, k·p interpolation between the k-points, spin-polarised): 23 s on 16 vCPUs (AMD EPYC).", "r²SCAN+U+rVV10 single point with independent-particle optics (12 atoms, 160 k-points, 1 k-point for the optics, 29 empty bands, spin-polarised): 70 s on 16 vCPUs (Intel Xeon).", "Together these used 33 vCPU-minutes."]}}